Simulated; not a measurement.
{"formula": "Ca2Bi2Se5", "space_group": "P-3m1", "property": "electric field gradients and quadrupole couplings", "method": {"name": "r²SCAN+rVV10", "program": "dft", "known_error": "In our tests on 74 crystals, 83 quadrupole couplings of various elements lay typically 10% from the measured ones, and within 25% four times in five, though small ones can be far off."}, "notes": ["The gradients are for atoms at rest. Vzz is the tensor's principal value of largest size. A coupling is the size of eQVzz/h, for the isotope's tabulated quadrupole moment Q (Stone, IAEA, INDC(NDS)-0833, 2021, and for Bi arXiv:2503.19488). A site's number counts its element's sites in the structure's order. The gradients are calculated with harder PAW data than usual, which can change the gradients at elements other than Bi by about a tenth.", "Spin–orbit coupling is left out, which can move the gradients at and beside Bi. In our tests it moved some heavy elements' by next to nothing, and Bi's in Bi₂Se₃ by over half.", "The remaining notes are on the crystal's structure and ground state.", "The ground state's two gaps alone don't show whether spin–orbit coupling has inverted the bands.", "Without spin–orbit coupling, the gap in r²SCAN+rVV10 of a compound of Pb, Bi or Po can be far wider than the real one, as it is in PbTe and Bi₂Te₃.", "With spin–orbit coupling a gap in r²SCAN+rVV10 is usually too narrow, unless the bands are inverted, so it needn't be nearer the real one than the gap without."], "values": {"sites": {"Ca": {"Vzz_1e21_V_per_m2": -0.09, "asymmetry": 0.0, "isotope": "43Ca", "quadrupole_coupling_size_MHz": 0.089, "highest_NQR_line_MHz": 0.019}, "Bi": {"Vzz_1e21_V_per_m2": 2.92, "asymmetry": 0.0, "Vzz_axis": "along c", "isotope": "209Bi", "quadrupole_coupling_size_MHz": 29.8, "highest_NQR_line_MHz": 4.96}, "Se1": {"Vzz_1e21_V_per_m2": 0.38, "asymmetry": 0.0}, "Se2": {"Vzz_1e21_V_per_m2": -4.86, "asymmetry": 0.0}, "Se3": {"Vzz_1e21_V_per_m2": 5.18, "asymmetry": 0.0}}}, "structure": {"cell": {"a": 4.163, "c": 16.638}, "sites": [["Ca", "2d", "1/3", "2/3", 0.1027], ["Bi", "2c", 0, 0, 0.3227], ["Se", "1a", 0, 0, 0], ["Se", "2d", "1/3", "2/3", 0.4147], ["Se", "2d", "1/3", "2/3", 0.7955]], "relaxed_in": "r²SCAN+rVV10", "starting_structure": "a calculated one, made by putting other elements into a structure from the Materials Project or the Crystallography Open Database and relaxing it with the learned potential PET-OMat"}, "ground_state": {"method": "r²SCAN+rVV10", "program": "dft", "energy_above_hull_meV_per_atom": 15, "magnetic_order": "none"}, "notes_on_the_results": {"notes": ["By Löwdin's projections, Bi's p orbital along the axis of Vzz holds 0.75 electrons, and the two across it 0.77 each on average. These counts move charge from anions to cations, so they compare only between sites with like neighbours, and to about 0.03 electron. In our tests an imbalance of under 0.2 electron followed the gradient poorly."]}, "run_times": {"this_property": ["r²SCAN+rVV10 single point with electric field gradients (9 atoms, 225 k-points, 800 eV cutoff): 52 s on 4 vCPUs (AMD EPYC).", "r²SCAN+rVV10 single point (9 atoms, 225 k-points): 21 s on 4 vCPUs (AMD EPYC).", "Together these used 4.9 vCPU-minutes."]}}